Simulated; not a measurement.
{"formula": "CaCu2Zn", "space_group": "P6_3/mmc", "property": "orbital make-up of the electronic states", "method": {"name": "r²SCAN, with Löwdin's projections of the states", "program": "our DFT code", "known_error": "In our tests on 61 crystals, our DFT code and VASP agreed within 0.05 eV on a centre and 1 point on a share nine times in ten, but another choice of orbitals often changes a share by 10 to 60% of itself, and typically moves a centre by 0.1 eV, or by 0.3 for an early metal's d and 0.7 for a metal's p."}, "notes": ["Our DFT code projects the states on free atoms' orbitals, made orthogonal by Löwdin's method, and our own script averages over energy, so counts and shares are approximate.", "A shell's centre is the mean energy of the middle 80% of its filled states, over all its element's atoms, and its marks are the means around their 10% and 90% points. Its count includes its share of the bonds, so a formally empty shell has one too.", "In our tests against measurement (in arXiv:1505.05245 and arXiv:2007.11150), r²SCAN put the d states of Zn and Cd 1.6 to 3.2 eV too high.", "Energies are from the Fermi level, and states are counted down to −12 eV, or −17 for Zn 3d. A shell may have gaps between its marks, so its centre is a mean and needn't be a level. Weight in a distant band can pull a mark far out, and the centre too.", "Densities of states are of both spins, and are converged to about 5%, except beside narrow peaks and in dips. Those at the Fermi level are averaged over about 0.1 eV, so beside a steep edge they take in its tail.", "The empty d shell of Ca is projected on for the shares, and not for the counts.", "The d shell of Ca is wide enough to take in part of the neighbours' states, so its weight at the Fermi level can be too high."], "caution": "Some of these results are doubtful; see the notes after them.", "structure": {"cell": {"a": 4.195, "c": 9.81}, "sites": [["Ca", "2c", "1/3", "2/3", 0.25], ["Cu", "4f", "1/3", "2/3", 0.5402], ["Zn", "2a", 0, 0, 0]], "relaxed_in": "r²SCAN", "starting_structure": "a calculated one from the Alexandria database"}, "values": {"filled_shells": {"Cu 3d": {"electrons_per_atom": 9.8, "centre_eV": -3.18, "lower_mark_eV": -4.0, "upper_mark_eV": -2.4}, "Zn 3d": {"electrons_per_atom": 10.0, "centre_eV": -7.43, "lower_mark_eV": -7.6, "upper_mark_eV": -7.1}}, "states_at_the_fermi_level_per_eV_per_atom": 0.41, "mean_states_per_eV_per_atom_in_ranges_from_the_fermi_level": {"−1.5 to 0 eV": 0.37, "−0.3 to 0 eV": 0.4, "0 to 0.3 eV": 0.45, "0 to 1.5 eV": 0.49}, "shares_at_the_fermi_level_percent": {"Ca 3d": 22, "Cu 3d": 9, "Zn 3d": 1, "the rest": 68}, "states_at_the_fermi_level_per_eV_per_atom_of_its_element": {"Ca 3d": 0.37, "Cu 3d": 0.073, "Zn 3d": 0.009}}, "ground_state": {"method": "r²SCAN", "program": "our DFT code", "energy_above_hull_meV_per_atom": 15, "magnetic_order": "none"}, "notes_on_the_results": {"notes": ["Within 1.5 eV of the Fermi level the density of states, per eV and atom and averaged over about 0.1 eV, is highest (0.61) at +1.30 eV. Within 1.5 eV of the Fermi level it is lowest (0.31) at −1.40 eV.", "The rest of the states lies in shells that aren't named, such as most elements' outer s, or in no orbital, as between the atoms. At the Fermi level it is so large that the named shells are a poor description. Most metals' empty p shells aren't projected on, so their neighbours' counts and shares take in part of that weight."]}, "run_times": {"this_property": ["Our DFT code, r²SCAN single point with density of states, 2 runs (8 atoms, 400 k-points, 2,268-point k-mesh for the density of states): 32 s each on 4 vCPUs (Intel Xeon).", "Of these, the runs added for the analysis of the shells (methods run: r²SCAN) used 2.1 vCPU-minutes.", "Of these, the runs added for the analysis of the Fermi level (methods run: r²SCAN) used 2.1 vCPU-minutes.", "A calculation may also rest on runs that weren't added for it."]}}